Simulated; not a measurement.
{"formula": "Sc(SO4)(OH)", "space_group": "C2/c", "property": "refractive index and optical absorption", "method": {"name": "r²SCAN by independent particles, moved to HSE06's gap, without excitons, local fields, phonons or spin–orbit coupling", "program": "dft", "known_error": "In our tests on 54 crystals with direct gaps over 1.2 eV, it missed the refractive index measured below the gap by 3% on average, while Abbe numbers were about a quarter too high, and absorption near the edge was often only half the measured."}, "notes": ["The onsets share the error of HSE06's gap. In our tests on 19 crystals other than halides to which it gave over 6 eV, HSE06 missed the measured gap, mostly an edge of absorption, by 0.65 eV on average, and was usually too narrow.", "The remaining notes are on the crystal's structure and ground state.", "The gap in r²SCAN is typically 20 to 30% too narrow, by our tests."], "structure": {"cell": {"a": 7.676, "b": 7.349, "c": 7.673, "beta": 119.42}, "sites": [["Sc", "4c", 0.25, 0.25, 0], ["H", "4e", 0, 0.5176, 0.25], ["S", "4e", 0, 0.1325, 0.25], ["O", "4e", 0, 0.6494, 0.25], ["O", "8f", 0.0895, 0.251, 0.161], ["O", "8f", 0.1555, 0.0165, 0.4065]], "relaxed_in": "r²SCAN", "starting_structure": "a guess, made by putting other elements into another crystal's structure, and relaxing or resizing it with learned potentials"}, "values": {"refractive_index_at_long_wavelengths": 1.65, "electronic_permittivity": 2.73, "refractive_index_at_589_nm": 1.67, "refractive_index_at_589_nm_by_polarisation": {"at 29° from a": 1.64, "along b": 1.68, "at 59° from c": 1.69}, "birefringence_at_long_wavelengths": 0.046, "birefringence_at_589_nm": 0.05, "abbe_number": 57, "onset_of_direct_absorption_at_1_per_μm_eV": 6.82, "onset_above_band_gap_eV": 0.14, "onset_of_direct_absorption_at_10_per_μm_eV": 7.09, "direct_absorption_at_589_nm_per_μm": 0, "efficiency_of_an_ideal_solar_cell_0.5_μm_thick_by_direct_absorption_percent": 0.0}, "ground_state": {"method": "r²SCAN", "program": "dft", "energy_above_hull_meV_per_atom": 0, "magnetic_order": "none"}, "notes_on_the_results": {"notes": ["Every transition is moved up by 1.51 eV, which makes the least direct gap 6.81 eV, as in HSE06. The band gap in HSE06 is 6.67 eV, and without phonons nothing is absorbed between the two.", "The transition across r²SCAN's least direct gap, at Γ, is weak: its Kane energy 2|p|²/m is 0.20 eV, as a mean over polarisations. The first transition at that point whose mean Kane energy is 1 eV or more lies 0.50 eV higher.", "Some polarisation reaches 1 per μm at 6.81 eV, and at 6.93 eV all of them do, a spread of 0.12 eV. The first polarisation lies along b and the last at 4° from c, 90° apart.", "Up to 14 eV, the mean ε₂, smoothed by 0.1 eV, has peaks of 3.1 at 7.5 eV, 2.2 at 9.5 eV and 3.5 at 11.7 eV."]}, "run_times": {"this_property": ["HSE06 single point with band energies (16 atoms, 45 k-points, bands at 6 k-points): 18 s on 16 vCPUs (AMD EPYC).", "r²SCAN single point with independent-particle optics (16 atoms, 96 k-points, 48-point k-mesh for the optics, 102 bands, k·p interpolation between the k-points): 24 s on 4 vCPUs (AMD EPYC).", "r²SCAN single point with independent-particle optics (16 atoms, 96 k-points, 1 k-point for the optics, 39 empty bands): 25 s on 4 vCPUs (Intel Xeon).", "Together these used 8.1 vCPU-minutes."]}}